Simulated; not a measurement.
{"series": "Selective deposition: Ru(EtCp)(dmpd) [(2,4-dimethylpentadienyl)(ethylcyclopentadienyl)ruthenium] on each surface", "what_changes": "the surface", "about": "These values are gathered from the members' own records, and the series may have further members that aren't given here. A pair of members is compared in the methods that have both. The methods disagree on it if two put it in opposite orders, each by more than any stated margin, and it's otherwise too close to tell if one is within that margin. Signs are counted likewise. A percentage is null where the mean size is within the margin. Agreement between methods doesn't show that they're right.", "quantities": [{"quantity": "the whole molecule's adsorption energy, in eV", "methods_and_checks": ["Plane-wave PAW DFT on slabs in the DFT code. Learned potentials proposed the structures, r²SCAN+rVV10 converged them, and any other method is a single point on those. Energies have no zero-point terms. The fastest of the searched reactions is taken for each member, by transition-state theory at 250 °C and 10 Pa, so its sort can change along the series. No rate can exceed the gas's collisions with a site. A star marks what is bound to the surface, and an amorphous face is one small patch, whose sites may not be typical. A product can fall back until its by-product leaves, or until a further step uses it up, which is assumed to take a second. An H atom that splits off an arriving molecule on a metal is assumed not to return. This method's transition states missed our check against measurements: r²SCAN+rVV10 put 18 of 19, mostly of small molecules on silicon and metals, lower against the gas than experiments do, and was off by 0.38 eV on average (76% of their mean size, or 3.7 decades in a rate at 250 °C), and rev-vdW-DF2 by 0.30 eV (59%). A second check judged r²SCAN+rVV10's mean errors by pass marks that we fixed beforehand. Its measurements are mostly of small molecules, and its desorptions mostly of weakly bound ones, near 200 K. The 55 free-energy barriers to desorption from metals were 22% off, mostly too high, which passes, but is no better than guessing one value for all (rev-vdW-DF2 was 30% off, mostly too low, and misses). Without Au and Ag r²SCAN+rVV10's error is 32%, which would miss. The 31 on bare oxides and graphite were 18% off, which passes (rev-vdW-DF2 was 29% off, and misses). The 20 prefactors of desorption were 1.5 decades off, mostly too high, which only just passes, but is no better than guessing one value for all. The 16 free-energy barriers to a first reaction on metals were 26% off, mostly too low, which misses (rev-vdW-DF2 was 26% off, mostly too low, and misses). The 14 free-energy barriers to a layer's decomposition on metals were 51% off, mostly too high, which misses, and is no better than guessing one value for all (rev-vdW-DF2 was 50% off, and misses). The worst was four times too high, in a perfect layer that left its fragments no free site, and 3 more layers gave no value. The 10 chances that a precursor reacts at a collision were 4.2 decades off, too high in 8, which misses, and is no better than guessing one value for all (rev-vdW-DF2 was 4.0 decades off, too high in 8, and misses). About half of those references are our estimates from the dose that saturates a face, whereas the calculation is for its best site. The 12 chances that H₂ or CH₄ reacts at a collision with a metal were 1.6 decades off, too high in 12, which passes (rev-vdW-DF2 was 1.0 decades off, too high in 10, and passes). The 43 full layers' densities were 27% off, which misses. On metals the outcome was right for 42 of 43 molecules that react on heating, and 18 of 27 that leave whole, which misses. Another 5 of its slowest cases hadn't ended. No rate was checked for a precursor of Mo, Ru or Hf, on a native oxide, or for any precursor on a layer. These are calculated steps on ideal slabs, and no forecast of whether or where a film grows, even where the methods agree. A rule that we built on such steps called 22 of 50 published cases of selective deposition rightly (44%), where always saying “no selectivity” gets 25."], "members": [{"member": "AlN(0001), with NH₂ on three in four of the top Al atoms and NH₃ on the rest", "note": "The bound molecule comes within 2.6 Å of its periodic image, so its energy includes that contact.", "r²SCAN+rVV10": -0.8, "rev-vdW-DF2": -0.69, "optB88-vdW": -0.98, "HSE06-D3(BJ)": -0.83, "ωB97M-V": -0.92}, {"member": "Cu₂O(100) with 5.6 bridging OH per nm² (a model of copper's native oxide)", "note": "The bound molecule comes within 2.9 Å of its periodic image, so its energy includes that contact.", "r²SCAN+rVV10": -1.18, "rev-vdW-DF2": -0.9, "optB88-vdW": -1.18, "HSE06-D3(BJ)": -1.26}, {"member": "Si(100)-(2×1), with one H on each dimer atom", "note": "The bound molecule comes within 2.6 Å of its periodic image, so its energy includes that contact. Our H-terminated Si(100) is taken to keep all its H, but a dimer's loss of H₂ costs only 2.2 eV on average in r²SCAN+rVV10. So a hot face has some bare dimers, whose reactions are left out, and can outweigh those that are given.", "r²SCAN+rVV10": -0.63, "rev-vdW-DF2": -0.63, "optB88-vdW": -0.86, "HSE06-D3(BJ)": -0.79, "ωB97M-V": -0.78}, {"member": "amorphous Al₂O₃ with 7.2 OH per nm²", "r²SCAN+rVV10": -1.25, "rev-vdW-DF2": -1.09, "optB88-vdW": -1.43, "HSE06-D3(BJ)": -1.37, "ωB97M-V": -1.34}, {"member": "amorphous HfO₂ with 6.7 OH per nm²", "r²SCAN+rVV10": -1.43, "rev-vdW-DF2": -1.15, "optB88-vdW": -1.5, "HSE06-D3(BJ)": -1.63, "ωB97M-V": -1.55}, {"member": "amorphous MoO₃ with 4.1 OH per nm² (a model of molybdenum's native oxide)", "note": "In r²SCAN+rVV10 both the bound molecule and the face have gained spin, so an electron has probably moved between them, and the binding includes that. The bound molecule is an ion, with a Bader charge of +1.0 e and no bond to the face. D3's coefficients for Mo switch near these structures, by a step of about 0.18 eV for each such atom, so HSE06-D3(BJ)'s values are less sure.", "r²SCAN+rVV10": -1.75, "rev-vdW-DF2": -1.33, "HSE06-D3(BJ)": -2.0}, {"member": "amorphous SiO₂ with 4.1 OH per nm²", "r²SCAN+rVV10": -1.24, "rev-vdW-DF2": -1.13, "optB88-vdW": -1.44, "HSE06-D3(BJ)": -1.34, "ωB97M-V": -1.32}, {"member": "amorphous Si₃N₄ with 4.3 NH₂ and 4.3 NH per nm²", "r²SCAN+rVV10": -0.96, "rev-vdW-DF2": -0.83, "optB88-vdW": -1.12, "HSE06-D3(BJ)": -1.09, "ωB97M-V": -1.1}, {"member": "amorphous Ta₂O₅ with 4.7 OH per nm²", "r²SCAN+rVV10": -1.47, "rev-vdW-DF2": -1.22, "optB88-vdW": -1.6, "HSE06-D3(BJ)": -1.68}, {"member": "amorphous WO₃ with 4.1 OH per nm² (a model of tungsten's native oxide)", "note": "D3's coefficients for W switch near these structures, by a step of about 0.13 eV for each such atom, so HSE06-D3(BJ)'s values are less sure.", "r²SCAN+rVV10": -1.1, "rev-vdW-DF2": -0.92, "optB88-vdW": -1.21}, {"member": "bare Co(0001)", "note": "The lowest pose, at -2.00 eV in r²SCAN+rVV10, has one of the molecule's own bonds open. It isn't taken as the bound molecule, as a reaction's path opens such a bond on its way. That can be easy, and a molecule that settles in that pose is held more firmly, and may face higher barriers, than is given. No result was reached for scission of its Ru–EtCp bond, which might be fast.", "r²SCAN+rVV10": -1.24, "rev-vdW-DF2": -1.0, "optB88-vdW": -1.16}, {"member": "bare Cu(111)", "note": "The bound molecule comes within 2.6 Å of its periodic image, so its energy includes that contact.", "r²SCAN+rVV10": -1.16, "rev-vdW-DF2": -0.9, "optB88-vdW": -1.16}, {"member": "bare Ru(0001)", "note": "The bound molecule comes within 2.5 Å of its periodic image, so its energy includes that contact. The bound molecule has a bond far longer than in the gas (Ru–C, by 100%), so it's only loosely called whole. Its binding, and the barriers that count from it, are those of a molecule that has already opened or partly come apart.", "r²SCAN+rVV10": -3.23, "rev-vdW-DF2": -2.71, "optB88-vdW": -2.52}, {"member": "bare TiN(100)", "r²SCAN+rVV10": -1.18, "rev-vdW-DF2": -0.95, "optB88-vdW": -1.2}, {"member": "hydroxylated monoclinic ZrO₂(-111), with 4.5 bridging OH per nm²", "r²SCAN+rVV10": -1.05, "rev-vdW-DF2": -0.84, "optB88-vdW": -1.12, "HSE06-D3(BJ)": -1.25, "ωB97M-V": -1.15}, {"member": "methylated amorphous SiO₂ (a model of SiOCH), with 2.8 Si–CH₃ and 1.4 OH per nm²", "r²SCAN+rVV10": -0.97, "rev-vdW-DF2": -0.83, "HSE06-D3(BJ)": -1.04, "ωB97M-V": -1.09}, {"member": "wurtzite CoO(0001) with 5.7 bridging OH per nm² (a model of cobalt's native oxide)", "note": "On the cobalt oxide, rev-vdW-DF2 and optB88-vdW nearly close the slab's gap (to 0.1 and 0.2 eV, against 0.9 in r²SCAN+rVV10 and 2.6 in HSE06-D3(BJ)), so their values there deserve less trust. For two layers' loss by heat they put the products 0.4 to 1.1 eV (18 to 36%) below r²SCAN+rVV10's, where HSE06-D3(BJ) put them 0.3 eV above.", "r²SCAN+rVV10": -1.03, "rev-vdW-DF2": -0.74, "optB88-vdW": -1.05, "HSE06-D3(BJ)": -1.02}, {"member": "β-Si₃N₄(0001) with 6.0 OH and 6.0 NH per nm²", "r²SCAN+rVV10": -1.01, "rev-vdW-DF2": -0.87, "optB88-vdW": -1.14, "HSE06-D3(BJ)": -1.06, "ωB97M-V": -1.1}]}, {"quantity": "the energy of the fastest reaction's top, from the reactants, in eV"}, {"quantity": "the fastest reaction's barrier from the bound molecule, in eV"}, {"quantity": "the fastest reaction's effective free-energy barrier G at 250 °C and 10 Pa, in eV, such that its rate for a site is (kT/h) exp(−G/kT)"}]}